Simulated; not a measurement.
{"formula": "Al2S3", "space_group": "Cmc2_1", "property": "electronic permittivity and Born charges", "method": {"name": "HSE06 perturbation theory, with the ions held, on the structure from r²SCAN+rVV10", "program": "dft", "known_error": "In our tests of HSE06 on 19 crystals without moments, the electronic permittivity was typically 2% from the measured one, and at worst 35% too low."}, "notes": ["The indices and the reflectance, at normal incidence, hold well below the gap and above the vibrations, and the polarisability is by Clausius and Mossotti's relation. A single permittivity is a mean over directions, and the single index and the reflectance follow from the mean electronic permittivity. The principal indices are listed lowest first, and the birefringence is their spread.", "Tensors have x along a and y in the plane of a and b, and a Born tensor is that of the atom at its site's listed position, with a row for each direction of the field. An element's sites are numbered in the structure's order.", "The structure's stability wasn't tested in HSE06.", "The remaining notes are on the crystal's structure and ground state.", "The gap in r²SCAN+rVV10 is typically 20 to 30% too narrow, by our tests."], "caution": "Some of these results are doubtful; see the notes after them.", "structure": {"cell": {"a": 3.592, "b": 18.601, "c": 5.858}, "sites": [["Al", "4a", 0, 0.1184, 0], ["Al", "4a", 0, 0.33, 0.0665], ["S", "4a", 0, 0.1134, 0.3766], ["S", "4a", 0, 0.2251, 0.8042], ["S", "4a", 0, 0.4322, 0.3374]], "relaxed_in": "r²SCAN+rVV10", "starting_structure": "a calculated one from the Alexandria database"}, "values": {"electronic_permittivity": 4.98, "refractive_index": 2.23, "principal_refractive_indices": [2.083, 2.279, 2.327], "birefringence": 0.244, "reflectance_below_the_gap": 0.145, "electronic_polarisability_Å3_per_formula_unit": 13.3, "electronic_permittivity_tensor": [[5.2, 0, 0], [0, 4.34, 0], [0, 0, 5.42]], "born_charges_e": [{"site": "Al1", "mean": 2.47, "tensor": [[2.67, 0, 0], [0, 1.7, -0.03], [0, -0.24, 3.04]]}, {"site": "Al2", "mean": 3.06, "tensor": [[3.54, 0, 0], [0, 2.33, 0.38], [0, 0.24, 3.31]]}, {"site": "S1", "mean": -1.87, "tensor": [[-1.97, 0, 0], [0, -1.04, -0.32], [0, -0.33, -2.58]]}, {"site": "S2", "mean": -1.98, "tensor": [[-1.95, 0, 0], [0, -1.86, -0.24], [0, -0.32, -2.14]]}, {"site": "S3", "mean": -1.68, "tensor": [[-2.29, 0, 0], [0, -1.12, -0.15], [0, -0.23, -1.63]]}]}, "ground_state": {"method": "r²SCAN+rVV10", "program": "dft", "energy_above_hull_meV_per_atom": 15, "magnetic_order": "none"}, "notes_on_the_results": {"notes": ["Those differ slightly, which adds to the error of any difference between the runs, and can by itself fail a check.", "The field's k-mesh was a little too coarse. So HSE06's response is corrected by two thirds of the change that r²SCAN shows from that mesh to a converged one, since HSE06's electronic permittivity changed by about that share in our tests. Uncorrected, the mean electronic permittivity is 4.89.", "Light that passes straight through the layers has indices of 2.279 and 2.327, which differ by 0.048.", "The remaining notes are on the crystal's structure and ground state.", "The crystal lies 15 meV per atom above another structure of this formula, one from the Materials Project in space group I4_1/amd."]}, "run_times": {"this_property": ["HSE06 single point (10 atoms, 20 k-points): 5 s on 16 vCPUs (AMD EPYC).", "HSE06 DFPT permittivity and Born charges with their ground state (10 atoms, 20 k-points): 3.3 min on 16 vCPUs (AMD EPYC).", "r²SCAN DFPT permittivity and Born charges with their ground state (10 atoms, 20 k-points): 34 s on 4 vCPUs (Intel Xeon).", "r²SCAN DFPT permittivity and Born charges with their ground state (10 atoms, 60 k-points, further k-points of its own for the field's response): 11 s on 16 vCPUs (Intel Xeon).", "Together these used 59 vCPU-minutes."]}}